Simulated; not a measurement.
{"formula": "CuBS2", "space_group": "I-42d", "property": "point defect", "of": {"defect": "Mg on Cu's site"}, "method": {"name": "HSE06 supercell at one k-point, with the atoms held where r²SCAN left them after a search in PBEsol, and corrected for its size", "program": "VASP 6.6.1, with our DFT code for the band gap and the permittivities, and pydefect 0.10.1 for the correction", "known_error": "Twenty donors' levels were 0.13 eV from measured ones on average, but the eight deeper than 0.1 eV were 0.3 off and the worst 1.2."}, "notes": ["Charges from +1 to −1 were calculated, in a supercell of 64 atoms whose images lie 10.0 Å apart. There, at one mean-value k-point, away from Γ, VASP relaxed nine defect structures with PBEsol, and then, with r²SCAN, the best at each charge that the defect held. A relaxation stops, often at its first step in the second functional, once it is predicted to gain under 4 meV more in the first or 8 meV in the second, and that gain is counted. One that runs out of steps may have up to 50 meV left. The size correction (after Kumagai and Oba) uses a static permittivity of 9.0 to 9.2 by axis.", "This Mg has its usual valence at a charge of +1, so at −1 the last electrons may be trapped on the host's atoms beside it, or lie in its own 3s shell. Only the nearest neighbours are listed, so longer bonds may be left out.", "The remaining notes are on the crystal's structure and ground state.", "r²SCAN puts Cu's and Ag's filled d levels too high, so such a compound's gap is typically 0.6 to 1.1 eV too narrow, and can close."], "caution": "Some of these results are doubtful; see the notes after them.", "structure": {"cell": {"a": 4.988, "c": 9.042}, "sites": [["Cu", "4a", 0, 0, 0], ["B", "4b", 0, 0, 0.5], ["S", "8d", 0.303, 0.25, 0.125]], "relaxed_in": "r²SCAN", "starting_structure": "a calculated one from the Materials Project"}, "values": {"host_band_gap_eV": 2.77, "stable_charges": [1, -1], "transition_levels": [{"charges": "+1/-1", "above_valence_band_eV": 2.55, "below_conduction_band_eV": 0.21}]}, "ground_state": {"method": "r²SCAN", "program": "our DFT code", "energy_above_hull_meV_per_atom": 0, "magnetic_order": "none"}, "notes_on_the_results": {"notes": ["VASP then ran HSE06 on three of the defect's structures and on the perfect cell, with the atoms held. Those are the states that were stable in r²SCAN or might become so, and the hybrid hasn't tested any other charge. The valence-band top is the perfect cell's highest level, moved by r²SCAN's step from its k-point to the true top, and the gap of 2.8 eV is HSE06's by our DFT code.", "As the Fermi level rises through the gap, the defect's charge goes from +1 to −1. (+1/−1) lies 2.55 eV above the valence-band top and 0.21 eV below the conduction-band bottom. It takes more than one electron at once (negative U), and there the charge 0 lies 0.14 eV higher by a hydrogen-like estimate.", "Counting from the valence-band top, the study from r²SCAN's energies, in the same gap, has (+1/−1) at 2.55 eV.", "At a charge of +1, it has 4 S at 2.37 Å, where Cu had 4 S at 2.26 Å. At a charge of −1, it has 4 S at 2.34 to 2.45 Å, 1 B at 2.37 Å and 1 Cu at 2.70 Å, where Cu had 4 S at 2.26 Å, and one B atom has moved 1.1 Å towards the defect's site.", "Where this defect's charge is −1, an atom has left its site, or a carrier lies some way off, so the defect has no clear centre. The size correction's point charge is then put at whichever of several places, among the defect's parts, makes the correction largest. One point charge describes so extended a defect only roughly, so that energy and its levels are less sure.", "At a charge of −1 each of the search's usual starting structures that settled in PBEsol left the extra electrons in its conduction band, which lies too low, or just below it, in an orbital that reaches far from the defect. In the perfect supercell, the best of nine other k-points puts the lowest empty level 0.48 eV higher than the usual one does. So four distorted starting structures were relaxed again at that k-point, whose total energies can't be set against the usual one's. The lowest structure that kept those electrons localised was relaxed in r²SCAN at the usual k-point, and kept them there too. Their orbital's largest share, 32%, is on one Cu. In that structure one Cu and one B have closed up from 3.52 to 2.10 Å apart, and have 32% and 19% of the orbital.", "HSE06 often makes so wide a gap too narrow, by a few tenths of an eV or, in the widest, by over 2 eV, so levels may lie further from one edge or both than is given, and one just inside the true gap may be missed."]}, "run_times": {"this_property": ["Our DFT code, r²SCAN single point (8 atoms, 75 k-points): 4 s on 4 vCPUs (AMD EPYC).", "Our DFT code, HSE06 single point with band energies (8 atoms, 75 k-points, bands at 2 k-points): 20 s on 16 vCPUs (AMD EPYC).", "Our DFT code, r²SCAN single point with band energies (8 atoms, 6×6×6 k-mesh, bands at 4 k-points): 6 s on 4 vCPUs (AMD EPYC).", "Our DFT code, r²SCAN DFPT Γ-point phonons, permittivity and Born charges with their ground state (8 atoms, 128 k-points, 128-point k-mesh for the density and further k-points of its own for the field's response): 12 s on 16 vCPUs (AMD EPYC).", "pydefect, finite-size charge corrections, 11 runs: 2 to 5 s each on 4 vCPUs, summing to 31 s.", "Its runs, timed or not, include those on the perfect crystal, and the semilocal search for the defect's structures."]}}